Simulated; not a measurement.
{"series": "AlN with n Zn on cation sites and n Zr on cation sites, in a cell of 48 formula units, as a film at -1% strain", "what_changes": "the number n", "about": "These values are gathered from the members' own records, and the series may have further members that aren't given here. A pair of members is compared in the methods that have both. The methods disagree on it if two put it in opposite orders, each by more than any stated margin, and it's otherwise too close to tell if one is within that margin. Signs are counted likewise. A percentage is null where the mean size is within the margin. Agreement between methods doesn't show that they're right.", "quantities": [{"quantity": "the wurtzite phase's gap, in eV", "methods_and_checks": ["DFT, from structures that the learned potential PET-MAD proposed. Each semilocal functional has its own relaxations, and any other method is a single point on those of r²SCAN+rVV10. A film is a bulk cell, strained from its own composition's stress-free wurtzite phase. The gap counts a defect's level. The nearest checks against measurements follow. The HSE06 gap, against AlScN, AlBN, AlYN and ZnMgO films: 12% off on 13 values (mark 10%); the changes are 39% off; 7 of 8 go the right way. This missed our marks."], "members": [{"member": "n = 0 (Al48N48)", "r²SCAN+rVV10": 5.11, "r²SCAN": 5.12, "PBEsol": 4.32, "LDA": 4.63, "HSE06": 5.85, "G₀W₀@r²SCAN": 6.65}, {"member": "n = 4 (Al40Zn4Zr4N48)", "r²SCAN+rVV10": 2.73, "r²SCAN": 2.75, "PBEsol": 2.37, "LDA": 2.35, "HSE06": 3.55}, {"member": "n = 8 (Al32Zn8Zr8N48)", "r²SCAN+rVV10": 2.14, "r²SCAN": 2.17, "PBEsol": 1.81, "LDA": 1.77, "HSE06": 2.94}], "agreement": {"margin": 0.03, "all methods": {"on_each_member's_sign": {"agree": 3, "disagree": 0}, "on_each_pair's_order": {"agree": 3, "disagree": 0}}, "r²SCAN against r²SCAN+rVV10": {"on_each_member's_sign": {"agree": 3, "disagree": 0}, "on_each_pair's_order": {"agree": 3, "disagree": 0}, "mean_difference": 0.02, "mean_absolute_difference_as_percent_of_the_mean_size": 0.6, "mean_absolute_difference_in_changes_between_members_as_percent_of_their_mean_size": 0.7}, "PBEsol against r²SCAN+rVV10": {"on_each_member's_sign": {"agree": 3, "disagree": 0}, "on_each_pair's_order": {"agree": 3, "disagree": 0}, "mean_difference": -0.493, "mean_absolute_difference_as_percent_of_the_mean_size": 14.8, "mean_absolute_difference_in_changes_between_members_as_percent_of_their_mean_size": 15.5}, "LDA against r²SCAN+rVV10": {"on_each_member's_sign": {"agree": 3, "disagree": 0}, "on_each_pair's_order": {"agree": 3, "disagree": 0}, "mean_difference": -0.41, "mean_absolute_difference_as_percent_of_the_mean_size": 12.3, "mean_absolute_difference_in_changes_between_members_as_percent_of_their_mean_size": 3.7}, "HSE06 against r²SCAN+rVV10": {"on_each_member's_sign": {"agree": 3, "disagree": 0}, "on_each_pair's_order": {"agree": 3, "disagree": 0}, "mean_difference": 0.787, "mean_absolute_difference_as_percent_of_the_mean_size": 23.6, "mean_absolute_difference_in_changes_between_members_as_percent_of_their_mean_size": 2.7}}}, {"quantity": "the barrier to uniform reversal by the layered hexagonal structure, in meV per formula unit", "methods_and_checks": ["DFT, from structures that the learned potential PET-MAD proposed. Each semilocal functional has its own relaxations, and any other method is a single point on those of r²SCAN+rVV10. A film is a bulk cell, strained from its own composition's stress-free wurtzite phase. A barrier is its top over the starting state, so it leaves out the larger climb from any lower structure on the way. Barriers have no measured values. The nearest checks against measurements follow, for r²SCAN+rVV10. The steepest slope of a uniform reversal's energy against its polarisation, in stress-free cells, against alloy films' coercive fields: 4.0 times as large on 9 values (mark 50%). This missed our marks. In clamped AlScN it's 6 times. Films switch by nuclei and moving walls. That slope's relative changes, against those of coercive fields: the changes are 39% off; 12 of 14 go the right way. This met our marks."], "members": [{"member": "n = 0 (Al48N48)", "r²SCAN+rVV10": 519.0, "r²SCAN": 522.8, "PBEsol": 478.8, "LDA": 490.9, "HSE06": 514.1, "RPA@r²SCAN": 517.4}, {"member": "n = 4 (Al40Zn4Zr4N48)", "r²SCAN+rVV10": 428.9, "r²SCAN": 431.2, "PBEsol": 391.3, "LDA": 402.1, "HSE06": 423.2}, {"member": "n = 8 (Al32Zn8Zr8N48)", "r²SCAN+rVV10": 377.0, "r²SCAN": 379.6, "PBEsol": 340.2, "LDA": 349.4, "HSE06": 374.0}], "agreement": {"margin": 2.0, "all methods": {"on_each_member's_sign": {"agree": 3, "disagree": 0}, "on_each_pair's_order": {"agree": 3, "disagree": 0}}, "r²SCAN against r²SCAN+rVV10": {"on_each_member's_sign": {"agree": 3, "disagree": 0}, "on_each_pair's_order": {"agree": 3, "disagree": 0}, "mean_difference": 2.9, "mean_absolute_difference_as_percent_of_the_mean_size": 0.7, "mean_absolute_difference_in_changes_between_members_as_percent_of_their_mean_size": 1.1}, "PBEsol against r²SCAN+rVV10": {"on_each_member's_sign": {"agree": 3, "disagree": 0}, "on_each_pair's_order": {"agree": 3, "disagree": 0}, "mean_difference": -38.2, "mean_absolute_difference_as_percent_of_the_mean_size": 8.6, "mean_absolute_difference_in_changes_between_members_as_percent_of_their_mean_size": 2.4}, "LDA against r²SCAN+rVV10": {"on_each_member's_sign": {"agree": 3, "disagree": 0}, "on_each_pair's_order": {"agree": 3, "disagree": 0}, "mean_difference": -27.5, "mean_absolute_difference_as_percent_of_the_mean_size": 6.2, "mean_absolute_difference_in_changes_between_members_as_percent_of_their_mean_size": 0.9}, "HSE06 against r²SCAN+rVV10": {"on_each_member's_sign": {"agree": 3, "disagree": 0}, "on_each_pair's_order": {"agree": 3, "disagree": 0}, "mean_difference": -4.53, "mean_absolute_difference_as_percent_of_the_mean_size": 1.0, "mean_absolute_difference_in_changes_between_members_as_percent_of_their_mean_size": 1.9}}}, {"quantity": "the barrier on the lowest free path found, in meV per formula unit", "methods_and_checks": ["DFT, from structures that the learned potential PET-MAD proposed. Each semilocal functional has its own relaxations, and any other method is a single point on those of r²SCAN+rVV10. A film is a bulk cell, strained from its own composition's stress-free wurtzite phase. A barrier is its top over the starting state, so it leaves out the larger climb from any lower structure on the way. On a free path the rows of atoms needn't reverse in step, so its barrier depends on the cell's size. The main method is r²SCAN+rVV10. The other methods have only the saddle that is highest in the main one. Barriers have no measured values. The nearest checks against measurements follow, for r²SCAN+rVV10. The steepest slope of a uniform reversal's energy against its polarisation, in stress-free cells, against alloy films' coercive fields: 4.0 times as large on 9 values (mark 50%). This missed our marks. In clamped AlScN it's 6 times. Films switch by nuclei and moving walls. That slope's relative changes, against those of coercive fields: the changes are 39% off; 12 of 14 go the right way. This met our marks."], "members": [{"member": "n = 0 (Al48N48)", "r²SCAN+rVV10": 101.4, "r²SCAN": 97.4, "PBEsol": 99.2, "LDA": 103.2, "HSE06": 98.3}, {"member": "n = 4 (Al40Zn4Zr4N48)", "r²SCAN+rVV10": 87.3, "r²SCAN": 83.3, "PBEsol": 85.0, "LDA": 88.8, "HSE06": 83.1}, {"member": "n = 8 (Al32Zn8Zr8N48)", "r²SCAN+rVV10": 75.6, "r²SCAN": 71.7, "PBEsol": 74.0, "LDA": 76.2, "HSE06": 70.8}], "agreement": {"margin": 2.0, "all methods": {"on_each_member's_sign": {"agree": 3, "disagree": 0}, "on_each_pair's_order": {"agree": 3, "disagree": 0}}, "r²SCAN against r²SCAN+rVV10": {"on_each_member's_sign": {"agree": 3, "disagree": 0}, "on_each_pair's_order": {"agree": 3, "disagree": 0}, "mean_difference": -3.97, "mean_absolute_difference_as_percent_of_the_mean_size": 4.5, "mean_absolute_difference_in_changes_between_members_as_percent_of_their_mean_size": 0.4}, "PBEsol against r²SCAN+rVV10": {"on_each_member's_sign": {"agree": 3, "disagree": 0}, "on_each_pair's_order": {"agree": 3, "disagree": 0}, "mean_difference": -2.03, "mean_absolute_difference_as_percent_of_the_mean_size": 2.3, "mean_absolute_difference_in_changes_between_members_as_percent_of_their_mean_size": 2.7}, "LDA against r²SCAN+rVV10": {"on_each_member's_sign": {"agree": 3, "disagree": 0}, "on_each_pair's_order": {"agree": 3, "disagree": 0}, "mean_difference": 1.3, "mean_absolute_difference_as_percent_of_the_mean_size": 1.5, "mean_absolute_difference_in_changes_between_members_as_percent_of_their_mean_size": 4.7}, "HSE06 against r²SCAN+rVV10": {"on_each_member's_sign": {"agree": 3, "disagree": 0}, "on_each_pair's_order": {"agree": 3, "disagree": 0}, "mean_difference": -4.03, "mean_absolute_difference_as_percent_of_the_mean_size": 4.6, "mean_absolute_difference_in_changes_between_members_as_percent_of_their_mean_size": 6.6}}}, {"quantity": "the polarisation that reverses by the layered hexagonal structure, in μC/cm²", "methods_and_checks": ["DFT, from structures that the learned potential PET-MAD proposed. Each semilocal functional has its own relaxations, and any other method is a single point on those of r²SCAN+rVV10. A film is a bulk cell, strained from its own composition's stress-free wurtzite phase. The nearest checks against measurements follow, for r²SCAN+rVV10. The polarisation, against the remanent one of AlScN, AlBN, AlYN, AlGdN, GaScN and ZnMgO films: 7% off on 15 values (mark 10%); the changes are 37% off; 6 of 6 go the right way. This met our marks."], "members": [{"member": "n = 0 (Al48N48)", "r²SCAN+rVV10": 139.8, "r²SCAN": 139.5, "PBEsol": 138.8, "LDA": 141.1}, {"member": "n = 4 (Al40Zn4Zr4N48)", "r²SCAN+rVV10": 130.4, "r²SCAN": 130.2, "PBEsol": 129.5, "LDA": 131.4}, {"member": "n = 8 (Al32Zn8Zr8N48)", "r²SCAN+rVV10": 124.6, "r²SCAN": 124.5, "PBEsol": 123.8, "LDA": 125.4}], "agreement": {"margin": 0.3, "all methods": {"on_each_member's_sign": {"agree": 3, "disagree": 0}, "on_each_pair's_order": {"agree": 3, "disagree": 0}}, "r²SCAN against r²SCAN+rVV10": {"on_each_member's_sign": {"agree": 3, "disagree": 0}, "on_each_pair's_order": {"agree": 3, "disagree": 0}, "mean_difference": -0.2, "mean_absolute_difference_as_percent_of_the_mean_size": 0.2, "mean_absolute_difference_in_changes_between_members_as_percent_of_their_mean_size": 1.3}, "PBEsol against r²SCAN+rVV10": {"on_each_member's_sign": {"agree": 3, "disagree": 0}, "on_each_pair's_order": {"agree": 3, "disagree": 0}, "mean_difference": -0.9, "mean_absolute_difference_as_percent_of_the_mean_size": 0.7, "mean_absolute_difference_in_changes_between_members_as_percent_of_their_mean_size": 1.3}, "LDA against r²SCAN+rVV10": {"on_each_member's_sign": {"agree": 3, "disagree": 0}, "on_each_pair's_order": {"agree": 3, "disagree": 0}, "mean_difference": 1.03, "mean_absolute_difference_as_percent_of_the_mean_size": 0.8, "mean_absolute_difference_in_changes_between_members_as_percent_of_their_mean_size": 3.3}}}]}